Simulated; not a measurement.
{"formula": "C15H19NO", "space_group": "P-1", "property": "relaxed structure and formation energy", "method": {"name": "r²SCAN+rVV10", "program": "dft", "known_error": "On molecular and organic crystals with hydrogen in our tests, none with a Hubbard U, it put 14 formation energies 0.1 eV per atom below their measured enthalpies, and made volumes 5% too small, on average. Its competing phases and elements may have used any of our builds. Put on one zero, their energies agreed within 0.13 meV per atom in nine of ten, but about one magnetic run in fifty ended in another state."}, "notes": ["The hull is built from a list of measured and predicted phases of these elements, in the same method. Most of those were relaxed by a learned potential and then loosely by DFT, which in a few left the potential's cell as it was.", "The formation energy leaves out zero-point energy, which matters with so much hydrogen, and in our tests those of compounds rich in N–H bonds lay 0.06 to 0.19 eV per atom below their measured enthalpies.", "The cohesive energy is relative to free atoms, and not to free molecules.", "An organic compound can lie far above the hull and still keep, since its bonds change only over high barriers.", "The groups are judged by their atoms' distances, and leave out bonds to metals.", "A label such as C1 counts that element's sites, in the structure's order.", "The formation energy is relative to graphite, H₂ molecules, O₂ molecules and N₂ molecules.", "Our list of phases has no other structure of this formula, so none was compared.", "In a crystal of molecules, the gap in r²SCAN+rVV10 was typically 35 to 45% narrower than by G₀W₀ in our tests."], "structure": {"cell": {"a": 6.769, "b": 7.284, "c": 14.163, "alpha": 98.99, "beta": 92.55, "gamma": 117.08}, "sites": [["C", "2i", -0.0148, 0.2453, 0.0231], ["C", "2i", 0.0163, 0.2531, 0.2676], ["C", "2i", 0.0841, 0.4105, 0.2015], ["C", "2i", 0.1011, 0.5259, 0.8111], ["C", "2i", 0.0938, 0.3128, 0.3619], ["C", "2i", 0.1106, 0.2989, 0.1076], ["C", "2i", 0.1624, 0.3164, 0.5195], ["C", "2i", 0.2414, 0.529, 0.4093], ["C", "2i", 0.2823, 0.535, 0.5045], ["C", "2i", 0.3148, 0.696, 0.3513], ["C", "2i", 0.316, 0.6049, 0.246], ["C", "2i", 0.3509, 0.9321, 0.1966], ["C", "2i", 0.3979, 0.7716, 0.1849], ["C", "2i", 0.4196, 0.7165, 0.5835], ["C", "2i", 0.4605, 0.2508, 0.8901], ["H", "2i", 0.0347, 0.9709, 0.5806], ["H", "2i", 0.0135, 0.1581, 0.9606], ["H", "2i", 0.0669, 0.4249, 0.864], ["H", "2i", 0.1046, 0.9087, 0.7635], ["H", "2i", 0.1165, 0.4435, 0.7428], ["H", "2i", 0.1485, 0.714, 0.9873], ["H", "2i", 0.2017, 0.7662, 0.3554], ["H", "2i", 0.262, 0.6658, 0.836], ["H", "2i", 0.2434, 0.2542, 0.1131], ["H", "2i", 0.2502, 0.954, 0.2503], ["H", "2i", 0.318, 0.7771, 0.6215], ["H", "2i", 0.3196, 0.2652, 0.8574], ["H", "2i", 0.3941, 0.1164, 0.9259], ["H", "2i", 0.4117, 0.0476, 0.1509], ["H", "2i", 0.4359, 0.542, 0.2475], ["H", "2i", 0.444, 0.6058, 0.0552], ["H", "2i", 0.4824, 0.822, 0.3809], ["H", "2i", 0.5, 0.6705, 0.637], ["H", "2i", 0.4517, 0.1546, 0.444], ["O", "2i", 0.1651, 0.2525, 0.5955], ["N", "2i", 0.047, 0.191, 0.4323]], "relaxed_in": "r²SCAN+rVV10", "before_relaxation": {"source": "a measured one from the Crystallography Open Database", "space_group": "P-1", "cell": {"a": 6.954, "b": 7.404, "c": 14.518, "alpha": 97.88, "beta": 93.54, "gamma": 116.78}, "sites": [["C", "2i", 0.0008, 0.2542, 0.0304], ["C", "2i", 0.0272, 0.2536, 0.2695], ["C", "2i", 0.0897, 0.409, 0.2043], ["C", "2i", 0.0922, 0.5309, 0.8098], ["C", "2i", 0.0983, 0.3099, 0.3607], ["C", "2i", 0.1172, 0.3029, 0.1127], ["C", "2i", 0.1576, 0.3111, 0.5161], ["C", "2i", 0.2387, 0.5225, 0.408], ["C", "2i", 0.2725, 0.5273, 0.5002], ["C", "2i", 0.3114, 0.6876, 0.3502], ["C", "2i", 0.3141, 0.5995, 0.2482], ["C", "2i", 0.349, 0.9225, 0.1974], ["C", "2i", 0.3959, 0.7649, 0.188], ["C", "2i", 0.3984, 0.7053, 0.5788], ["C", "2i", 0.4613, 0.2523, 0.8806], ["H", "2i", 0.0272, 0.9441, 0.5792], ["H", "2i", 0.0341, 0.1875, 0.9777], ["H", "2i", 0.0584, 0.438, 0.8551], ["H", "2i", 0.0655, 0.8877, 0.7558], ["H", "2i", 0.1045, 0.4612, 0.7497], ["H", "2i", 0.1169, 0.7144, 0.9768], ["H", "2i", 0.2118, 0.7499, 0.3511], ["H", "2i", 0.2301, 0.6549, 0.8335], ["H", "2i", 0.2327, 0.2676, 0.1154], ["H", "2i", 0.2572, 0.9318, 0.2417], ["H", "2i", 0.2985, 0.7456, 0.6096], ["H", "2i", 0.3401, 0.2632, 0.8483], ["H", "2i", 0.4041, 0.1298, 0.9098], ["H", "2i", 0.4075, 0.0251, 0.1599], ["H", "2i", 0.4227, 0.546, 0.2511], ["H", "2i", 0.4549, 0.6249, 0.0708], ["H", "2i", 0.4591, 0.797, 0.3776], ["H", "2i", 0.4748, 0.6655, 0.6245], ["H", "2i", 0.4956, 0.1785, 0.446], ["O", "2i", 0.1563, 0.2502, 0.591], ["N", "2i", 0.0548, 0.1902, 0.4305]]}}, "values": {"formation_energy_eV_per_atom": -0.102, "energy_above_hull_meV_per_atom": 155, "cohesive_energy_eV_per_atom": 4.76, "band_gap_eV": 2.61, "gap_is_direct": false, "least_direct_gap_eV": 2.79, "density_g_per_cm3": 1.25, "volume_Å3_per_atom": 8.45, "magnetic_order": "none", "covalent_groups_of_non_metals_per_formula_unit": {"C15H19NO": 1}, "dimensions_of_bonding": 0, "is_polar": false, "nearest_neighbours_Å": {"H–N": 1.03, "C–H": 1.08, "C–O": 1.24, "C–C": 1.33}, "neighbours": {"C1 and C12": "2 H at 1.08 Å (117° apart) and 1 C at 1.33 Å", "C2 and C6": "1 H at 1.09 Å and 2 C (1 at 1.33 to 1.34 and 1 at 1.51 to 1.52 Å) (C–C–C 121 to 127°)", "C3": "4 C at 1.51 to 1.57 Å", "C4, C14 and C15": "3 H at 1.09 to 1.10 Å and 1 C at 1.48 to 1.53 Å", "C5": "2 C at 1.34 and 1.45 Å and 1 N at 1.39 Å", "C7": "1 O at 1.24 Å, 1 N at 1.37 Å and 1 C at 1.48 Å", "C8 and C9": "3 C at 1.35 to 1.48 Å", "C10": "2 H at 1.09 and 1.10 Å (107° apart) and 2 C at 1.48 and 1.54 Å (C–C–C 111°)", "C11": "1 H at 1.10 Å and 3 C (1 at 1.51, 1 at 1.54 and 1 at 1.57 Å)", "C13": "3 C (1 at 1.33, 1 at 1.50 and 1 at 1.51 Å)", "H1": "1 N at 1.03 Å, facing 1 O at 1.80 Å (N–H···O 176°)", "H2, H3, H4, H5, H6, H7, H8, H9, H10, H11, H12, H13, H14, H15, H16, H17, H18 and H19": "1 C at 1.08 to 1.10 Å", "O": "1 C at 1.24 Å", "N": "1 H at 1.03 Å and 2 C at 1.37 and 1.39 Å (C–N–C 109°)"}, "lowest_mixture_of_other_formulas": [{"formula": "CH4", "space_group": "I-43m", "share_of_atoms": 0.486, "formation_energy_eV_per_atom": -0.258, "structure_is_from": "the Materials Project"}, {"formula": "C", "share_of_atoms": 0.319}, {"formula": "NH3·H2O", "space_group": "Pbca", "share_of_atoms": 0.194, "formation_energy_eV_per_atom": -0.675}], "energy_above_that_mixture_meV_per_atom": 155}, "measured": ["Measured at 173 K: a = 6.954 Å, b = 7.404 Å, c = 14.518 Å, α = 97.88°, β = 93.54° and γ = 116.78° (Bai et al., Zeitschrift für Kristallographie - New Crystal Structures, 2019; COD 8105665). The relaxed volume is 7.0% smaller. In the measured cell, the relaxed fractional coordinates put every atom but H within 0.14 Å of its measured place, and every H within 0.29 Å. A measured place of H is often rough, above all where it was found with X-rays, which hardly see H and put it too near the atom that it is bonded to."], "notes_on_the_results": {"notes": ["DFT reaches this structure both by itself and after a learned potential has taken the relaxation's first steps. No distortion of lower symmetry was looked for, except any that an order of spins or orbitals brings, so the crystal may be unstable against one.", "Its volume ends 7% smaller than in the measured structure from which it began. The calculation leaves out thermal and zero-point expansion.", "The strongest bonds, judged by their lengths, form separate C₁₅H₁₉ON groups, and the shortest contact between those is H–O at 1.80 Å. Between atoms other than H it is O–N at 2.83 Å.", "No moments survive from a start with parallel spins.", "The band gap is indirect, from the zone-boundary point k = (0, 0.5, −0.5) to the zone-boundary point k = (0.5, 0, 0). The least direct gap lies at a point near k = (0.22, 0.07, 0.21). Here k is in the reciprocal axes of the conventional cell."]}, "run_times": {"relaxation_and_ground_state": ["The learned potential PET-MAD, first guess at the structure, which DFT may not use (72 atoms): 32 s on 4 vCPUs (Intel Xeon).", "r²SCAN+rVV10 single point, 2 runs (72 atoms, 18 k-points, spin-polarised): 22 to 37 s each on 16 vCPUs (Intel Xeon).", "r²SCAN+rVV10 relaxation, 3 runs (72 atoms): from 25 s (12 k-points, 13 steps) to 54 s (18 k-points, 13 steps) on 16 vCPUs (Intel Xeon), summing to 2.0 min.", "r²SCAN+rVV10 single point with band energies, 3 runs (72 atoms, 18 k-points): from 31 s (bands at 30 k-points) to 54 s (bands at 89 k-points) on 16 vCPUs (Intel Xeon), summing to 2.0 min.", "Together these used 82 vCPU-minutes."]}}